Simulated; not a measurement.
{"formula": "NbRhAs", "space_group": "Pnma", "property": "relaxed structure and formation energy", "method": {"name": "r²SCAN", "program": "dft", "known_error": "On compounds other than oxides and halides in our tests, it missed measured formation enthalpies by 0.06 eV per atom and volumes by 1.6% on average. Its competing phases and elements may have used any of our builds. Put on one zero, their energies agreed within 0.13 meV per atom in nine of ten, but about one magnetic run in fifty ended in another state."}, "notes": ["A learned potential took the relaxation's first steps, and DFT finished it. No distortion of lower symmetry was looked for, except any that an order of spins or orbitals brings, so the crystal may be unstable against one.", "The hull is built from a list of measured and predicted phases of these elements, in the same method. Most of those were relaxed by a learned potential and then loosely by DFT, which in a few left the potential's cell as it was.", "In our tests the cohesive energies of 22 transition metals missed by 0.4 eV per atom on average, and a compound carries its elements' errors in proportion.", "The states at the Fermi level are averaged over about 0.1 eV.", "The formation energy is relative to bcc Nb, fcc Rh and black As (not its usual form).", "Our list of phases has no other structure of this formula, so none was compared."], "values": {"formation_energy_eV_per_atom": -0.664, "energy_above_hull_meV_per_atom": 19, "cohesive_energy_eV_per_atom": 5.58, "band_gap_eV": 0.0, "states_at_fermi_level_per_eV_per_atom": 0.6, "unenhanced_sommerfeld_coefficient_mJ_per_K2_per_mol_of_atoms": 1.43, "density_g_per_cm3": 9.73, "volume_Å3_per_atom": 15.41, "magnetic_order": "none", "dimensions_of_bonding": 3, "is_polar": false, "nearest_neighbours_Å": {"Rh–As": 2.42, "Nb–As": 2.64}, "neighbours": {"Nb": "5 As (1 at 2.64, 2 at 2.74 and 2 at 2.80 Å), 6 Rh at 2.94 to 3.02 Å and 4 Nb (2 at 3.16 and 2 at 3.46 Å)", "Rh": "4 As (1 at 2.42, 2 at 2.45 and 1 at 2.53 Å), 2 Rh at 2.88 Å and 6 Nb at 2.94 to 3.02 Å [RhAs₄ tetrahedron, angles 97 to 118°]", "As": "4 Rh (1 at 2.42, 2 at 2.45 and 1 at 2.53 Å) and 5 Nb (1 at 2.64, 2 at 2.74 and 2 at 2.80 Å)"}, "lowest_mixture_of_other_formulas": [{"formula": "NbAs", "space_group": "I4_1md", "share_of_atoms": 0.533, "formation_energy_eV_per_atom": -0.792, "structure_is_from": "the Materials Project"}, {"formula": "NbRh3", "space_group": "P6_3/mmc", "share_of_atoms": 0.267, "formation_energy_eV_per_atom": -0.582, "structure_is_from": "the Materials Project"}, {"formula": "Rh2As", "space_group": "Fm-3m", "share_of_atoms": 0.2, "formation_energy_eV_per_atom": -0.525, "structure_is_from": "the Materials Project"}], "energy_above_that_mixture_meV_per_atom": 19}, "structure": {"cell": {"a": 6.464, "b": 3.883, "c": 7.367}, "sites": [["Nb", "4c", 0.0306, 0.25, 0.1671], ["Rh", "4c", 0.1493, 0.25, 0.5605], ["As", "4c", 0.2653, 0.25, 0.8731]], "relaxed_in": "r²SCAN", "before_relaxation": {"source": "a calculated one, made by putting other elements into a structure from the Materials Project or the Crystallography Open Database and relaxing it with the learned potential PET-OMat", "space_group": "Pnma", "cell": {"a": 6.35, "b": 3.991, "c": 7.438}, "sites": [["Nb", "4c", 0.032, 0.25, 0.1739], ["Rh", "4c", 0.1448, 0.25, 0.5634], ["As", "4c", 0.2592, 0.25, 0.8778]]}}, "notes_on_the_results": {"notes": ["Through its 5 As, Nb shares edges with 6 Nb and 6 Rh, and corners with 8 Nb (Nb–As–Nb 136 to 140°) and 8 Rh. Through its 4 As, Rh shares edges with 6 Nb and 2 Rh, and corners with 8 Nb and 8 Rh (Rh–As–Rh 105 to 127°).", "The relaxed crystal is itself among the listed phases, one built by analogy with a form of NbCoAs.", "No lower state came from starting with parallel or opposed spins."]}, "run_times": {"relaxation_and_ground_state": ["r²SCAN single point, 10 runs (12 atoms): from 10 s (168 k-points, light settings) to 40 s (168 k-points, spin-polarised, light settings) on 4 vCPUs (AMD EPYC), summing to 3.7 min.", "r²SCAN single point, 3 runs (spin-polarised, light settings): from 9 s (12 atoms, 168 k-points) to 35 s (24 atoms, 96 k-points) on 16 vCPUs, summing to 70 s.", "r²SCAN relaxation (12 atoms, 224 k-points, 7 steps): 15 s on 16 vCPUs (AMD EPYC).", "r²SCAN single point with band energies (12 atoms, 240 k-points, bands at 220 k-points): 14 s on 16 vCPUs (AMD EPYC).", "Together these used 41 vCPU-minutes."]}}